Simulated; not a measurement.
{"formula": "Pd3CuTe", "space_group": "P2_1/m", "property": "Bader charges", "method": {"name": "r²SCAN, with Bader's analysis of the density", "program": "our DFT code", "known_error": "In our tests on over 100 crystals, our DFT code's and VASP's mean charges of an element differed by 0.01 e in the median, and by about 0.3 e at most, in perchlorates, where our DFT code's match a calculation with all the electrons."}, "notes": ["A Bader charge is not an oxidation state: in a salt it's usually smaller, and in an alloy it also counts how the atoms share the space.", "Our own script averages the atoms' charges, and gives any maximum of the density on a bond between two like atoms of a non-metal or metalloid to those atoms.", "Electrons between the atoms, as in an electride, count as an atom's unless the density has a maximum there.", "The values leave out spin–orbit coupling."], "structure": {"cell": {"a": 5.207, "b": 4.389, "c": 7.399, "beta": 110.1}, "sites": [["Pd", "2e", 0.1628, 0.25, 0.4848], ["Pd", "2e", 0.3161, 0.25, 0.9125], ["Pd", "2e", 0.7354, 0.25, 0.7282], ["Cu", "2e", 0.9723, 0.25, 0.0986], ["Te", "2e", 0.606, 0.25, 0.2969]], "relaxed_in": "r²SCAN", "starting_structure": "a calculated one from the Alexandria database"}, "values": {"mean_charges_e": {"Pd": -0.17, "Cu": 0.22, "Te": 0.29}, "mean_basin_volumes_Å3": {"Pd": 16.3, "Cu": 11.6, "Te": 19.0}}, "ground_state": {"method": "r²SCAN", "program": "our DFT code", "energy_above_hull_meV_per_atom": 79, "magnetic_order": "none"}, "run_times": {"this_property": ["Our DFT code, r²SCAN single point with Bader charges (10 atoms, 560 k-points): 16 s on 16 vCPUs (AMD EPYC)."]}}